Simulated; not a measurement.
{"formula": "AgCd2GaS4", "space_group": "I-42m", "property": "point defect", "of": {"defect": "Cd vacancy"}, "method": {"name": "r²SCAN supercell at one k-point, searched from several starting structures in PBEsol, corrected for its size, and set against HSE06's band edges", "program": "VASP 6.6.1, with our DFT code for the band edges and the permittivity, and pydefect 0.10.1 for the correction"}, "notes": ["Charges from +4 to −2 were calculated, in a supercell of 48 atoms whose images lie 10.7 Å apart. There, at one mean-value k-point, away from Γ, VASP relaxed 39 defect structures with PBEsol, and then, with r²SCAN, the best at each charge that the defect held. A relaxation stops, often at its first step in the second functional, once it is predicted to gain under 4 meV more in the first or 8 meV in the second, and that gain is counted. One that runs out of steps may have up to 50 meV left. The size correction (after Kumagai and Oba) uses a static permittivity of 9.0 to 9.2 by axis.", "At a charge of 0 or above, the vacancy's holes can bond the anions around it in many ways. So further starting structures brought those anions together, or moved one towards the empty site. The most promising new structures, if any, were also relaxed in r²SCAN, and count where it finds them clearly lower. A still lower one isn't ruled out.", "The remaining notes are on the crystal's structure and ground state.", "r²SCAN puts Cu's and Ag's filled d levels too high, so such a compound's gap is typically 0.6 to 1.1 eV too narrow, and can close."], "caution": "Some of these results are doubtful; see the notes after them.", "structure": {"cell": {"a": 5.829, "c": 11.036}, "sites": [["Ag", "2a", 0, 0, 0], ["Cd", "4d", 0, 0.5, 0.25], ["Ga", "2b", 0, 0, 0.5], ["S", "8i", 0.2292, 0.2292, 0.3834]], "relaxed_in": "r²SCAN", "starting_structure": "a calculated one from the Alexandria database"}, "values": {"host_band_gap_eV": 2.1, "stable_charges": [2, 0, -1, -2], "further_charges_may_be_stable": true, "transition_levels": [{"charges": "+2/0", "above_valence_band_eV": 0.38, "below_conduction_band_eV": 1.72}, {"charges": "0/-1", "above_valence_band_eV": 0.41, "below_conduction_band_eV": 1.69}, {"charges": "-1/-2", "above_valence_band_eV": 1.01, "below_conduction_band_eV": 1.09}], "formation_energy_with_fermi_level_at_valence_band_top_eV": {"+4": 2.48, "+3": 1.84, "+2": 1.6, "+1": 2.38, "0": 2.35, "-1": 2.76, "-2": 3.77}, "formation_energy_with_fermi_level_in_mid_gap_eV": 1.67, "growth_for_these_energies": {"favours_the_defect": "most", "chemical_potentials_from_elements_at_0_K_eV": {"Cd": -1.62}, "in_equilibrium_with": ["elemental S", "solid CdS from the Materials Project"]}, "opposite_growth": {"chemical_potentials_from_elements_at_0_K_eV": {"Cd": -0.85}, "in_equilibrium_with": ["elemental Ag", "solid AgGaS₂ from the Materials Project", "solid CdGa₂S₄ from the Materials Project"], "adds_to_formation_energy_eV": 0.77}, "unpaired_electrons": {"+2": 0, "0": 0, "-1": 1, "-2": 0}}, "ground_state": {"method": "r²SCAN", "program": "our DFT code", "energy_above_hull_meV_per_atom": 1, "magnetic_order": "none"}, "notes_on_the_results": {"notes": ["Aligned by the mean electrostatic potential, HSE06's valence-band top lies 0.46 eV below r²SCAN's, and its conduction-band bottom 0.21 eV above r²SCAN's, whose gap is 1.43 eV with the supercell's settings. Unless it is said below, a deep level stays put while those edges move, so its depth changes by that edge's shift.", "The level (+2/0) takes more than one electron at once (negative U), and there the charge +1 lies 0.40 eV higher.", "At a charge of −2, its 4 nearest S (at first 2.54 Å away) move about 0.15 Å inwards. At a charge of −1, with one unpaired electron and 64% of the atoms' spin on five S and three Ag, its 4 nearest S (at first 2.54 Å away) move about 0.15 Å inwards. At a charge of 0, one S atom nearby moves 1.3 Å, and then has 1 S at 2.10 Å and 1 Ag at 2.54 Å, while one other S atom moves 0.8 Å. At a charge of +2, one S atom nearby moves 2.3 Å, into the empty site, and then has 2 S at 2.07 to 2.16 Å.", "The following capture's numbers are only for information, and aren't settled, since its level may in truth be shallow. At a charge of −1 the defect can capture an electron from the conduction-band bottom, which frees 1.09 eV. The atoms then move, by 1.3 amu^½ Å in mass-weighted distance, and give 0.15 eV to phonons, so the emission peaks at 0.93 eV. Of that relaxation, 0.10 eV is the correction for the cell's size, mostly for the ions' polarisation beyond it. The motion and its forces are only those within the cell. They relax too little within the cell for the phonons' energy to be told from noise, but by a classical estimate the band is 0.21 eV wide at half its height at 300 K. As it came, that energy is 24 meV, for a Huang–Rhys factor of 6.3, which is only for information. The two states' parabolas cross 1.4 eV up, which is the classical barrier to capture without light. Any error in HSE06's gap passes into these energies.", "With the Fermi level at the valence-band top, Ga on Cd's site and a distant vacancy of Ga together cost 0.9 eV less, so there this vacancy may turn into such a pair. With the Fermi level at the conduction-band bottom, Ag on Cd's site and a distant vacancy of Ag together cost 0.7 eV less, so there this vacancy may turn into such a pair.", "With the Fermi level less than 0.21 eV below the conduction-band bottom its energy is below zero, so it would form until it had pushed the Fermi level back.", "At a charge of +4 and +3, where it isn't stable, the last carriers may be the band's own, which only so small a cell holds near the defect. The size correction reaches 2.1 eV, so the energy at a charge of +4 is less sure. The level (+2/0) lies inside r²SCAN's own valence band, and would leave the gap if it moved with that edge to HSE06's. The depth of the level (−1/−2) is nearly all the valence-band top's move to HSE06's and the size correction, so it may in truth be shallow. Only the nearest neighbours are listed, so longer bonds may be left out.", "Another form of this crystal is 2 meV per atom lower, so this one may be unstable to a distortion that this supercell can't hold."], "on_the_method": {"known_error": "This sort of defect wasn't checked systematically, but donors' levels deeper than 0.1 eV were 0.4 eV from measured ones on average, and anion vacancies' 0.6 eV; formation energies were 0.5 eV off for Schottky and Frenkel pairs, nearly all in halides, and a like calculation of neutral oxygen vacancies was 0.8 eV off."}}, "run_times": {"this_property": ["Our DFT code, r²SCAN single point (8 atoms, 75 k-points): 6 s on 4 vCPUs (AMD EPYC).", "Our DFT code, HSE06 single point with band energies (8 atoms, 75 k-points, bands at 2 k-points): 48 s on 16 vCPUs (AMD EPYC).", "Our DFT code, r²SCAN single point with band energies (8 atoms, 5×5×5 k-mesh, bands at 4 k-points): 8 s on 4 vCPUs (AMD EPYC).", "Our DFT code, r²SCAN DFPT Γ-point phonons, permittivity and Born charges with their ground state (8 atoms, 147 k-points, further k-points of its own for the field's response): 43 s on 16 vCPUs (AMD EPYC).", "pydefect, finite-size charge corrections, 51 runs: 2 to 3 s each on 4 vCPUs, summing to 1.9 min.", "Its runs, timed or not, include those on the perfect crystal, and any on an element, but not those behind its hull of competing phases."]}}